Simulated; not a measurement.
{"formula": "IrF3", "space_group": "R-3c", "property": "dielectric response", "method": {"name": "r²SCAN perturbation theory, at 0 K", "program": "dft", "known_error": "In our tests against measurements, in r²SCAN, electronic permittivities under 5, in transition metals' compounds, were typically 10% off (4 crystals), and static ones under 20 were 4% off (85, mostly measured at room temperature)."}, "notes": ["The indices and the reflectance, at normal incidence, hold well below the gap and above the vibrations, and the polarisability is by Clausius and Mossotti's relation. A single permittivity is a mean over directions, and the single index and the reflectance follow from the mean electronic permittivity. The principal indices are listed lowest first, and the birefringence is their spread.", "Tensors have x along a and y in the plane of a and b, and a Born tensor is that of the atom at its site's listed position, with a row for each direction of the field.", "The listed frequencies are harmonic, at Γ and transverse, with each degenerate set given once. Stability away from Γ wasn't calculated.", "The values leave out spin–orbit coupling.", "The remaining notes are on the crystal's structure and ground state.", "In our tests on compounds of Rh, Ir, Pd, Pt or Au with oxygen or a halogen, the gap in r²SCAN was typically 30 to 50% narrower than HSE06's, which may itself be too wide."], "structure": {"cell": {"a": 4.942, "c": 13.718}, "sites": [["Ir", "6b", 0, 0, 0], ["F", "18e", 0.3302, 0, 0.25]], "relaxed_in": "r²SCAN", "starting_structure": "a measured one from the Crystallography Open Database"}, "values": {"static_permittivity": 5.83, "electronic_permittivity": 4.73, "ionic_permittivity": 1.1, "refractive_index": 2.18, "principal_refractive_indices": [2.144, 2.144, 2.237], "birefringence": 0.093, "reflectance_below_the_gap": 0.137, "electronic_polarisability_Å3_per_formula_unit": 6.4, "static_permittivity_tensor": [[5.64, 0, 0], [0, 5.64, 0], [0, 0, 6.23]], "electronic_permittivity_tensor": [[4.6, 0, 0], [0, 4.6, 0], [0, 0, 5.0]], "born_charges_e": [{"site": "Ir", "mean": 2.76, "tensor": [[2.68, -0.64, 0], [0.64, 2.68, 0], [0, 0, 2.91]]}, {"site": "F", "mean": -0.92, "tensor": [[-0.32, 0, 0], [0, -1.47, -0.99], [0, -0.98, -0.97]]}], "infrared_active_frequencies_cm-1": [195, 223, 223, 451, 540, 543], "permittivity_that_each_adds": [0.0, 0.01, 0.01, 0.0, 0.4, 0.68], "other_optical_frequencies_cm-1": [170, 210, 211, 341, 352, 445, 567, 585], "highest_polar_longitudinal_frequency_cm-1": 601}, "ground_state": {"method": "r²SCAN", "program": "dft", "energy_above_hull_meV_per_atom": 0, "magnetic_order": "none"}, "notes_on_the_results": {"notes": ["Of the 1.10 that the ions add to the mean permittivity, 0.68 comes from the vibration at 543 cm⁻¹ (kinetic energy 86% F and 14% Ir) and 0.40 from that at 540 cm⁻¹ (88% F and 12% Ir). The polar vibrations' mean frequency, weighted by what each adds and taken over inverse squares, is 542 cm⁻¹. That leaves out those under 540 cm⁻¹, which together add only 0.02.", "The lowest optical vibration's kinetic energy is 100% F, and the highest one's 100% F.", "The structure's symmetry forbids piezoelectricity."]}, "run_times": {"this_property": ["r²SCAN DFPT Γ-point phonons, permittivity and Born charges with their ground state (8 atoms, 196 k-points, 256-point k-mesh for the field's response in a reduced basis): 2.3 min on 16 vCPUs (Intel Xeon)."]}}